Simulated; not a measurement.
{"formula": "Mn3SnO8", "space_group": "P2", "property": "magnetic ordering temperature, exchange couplings and magnons", "method": {"name": "r²SCAN+U (U = 1.7 eV on Mn) fit to collinear orders' energies, with a classical Monte Carlo", "program": "The DFT code and UppASD 6.0.2", "known_error": "On oxides and fluorides with a U it was mostly too low, and came within a quarter of the measured ordering temperature for 7 of 9 in our first test but only 1 of 11 in a second, where it gave 0.1 to 2 times the measured one, and it was far too high for a ferromagnetic iodide."}, "notes": ["These values belong to the calculated collinear order, which may well not be the real one, and another order would have others.", "The couplings are from the energies of collinear orders, with the relaxed crystal held. 56 runs were made, in cells of up to 24 atoms. The k-meshes have 45 to 90 points.", "The model leaves out anisotropy, which can hold a collinear order against a small gain.", "The Curie–Weiss temperature is much rougher than an ordering temperature, and can have the wrong sign where couplings compete.", "A coupling's neighbours are the number of such pairs that an atom of its first site has, on average.", "With the same couplings, quantum spins S would have mean-field and Curie–Weiss temperatures (S + 1)/S times as large as these classical ones.", "With a U the couplings and magnons may still be too strong. Classical spins order too low, which can hide that in the temperature.", "An element's sites are numbered as they come in the structure.", "The values leave out spin–orbit coupling.", "The remaining notes are on the crystal's structure and ground state.", "In our tests on oxides, the gap in r²SCAN with a U missed measured ones by 0.5 eV on average, and was about as often too wide as too narrow.", "r²SCAN+U can choose the wrong magnetic order, or give one to a crystal that really has none."], "caution": "Some of these results are doubtful; see the notes after them.", "values": {"neel_temperature_K": null, "mean_field_temperature_K": null, "curie_weiss_temperature_K": 10.0, "model_keeps_the_order": false, "magnon_bandwidth_meV": null, "mean_spins_with_what_they_induce_μB": {"Mn1": 3.0, "Mn2": 3.0, "Mn3": 3.0}, "chief_couplings": [{"pair": "Mn1–Mn2", "distance_Å": 2.92, "neighbours": 2, "spins": "half opposed", "J_meV": 3.95}, {"pair": "Mn1–Mn2", "distance_Å": 4.57, "neighbours": 2, "spins": "half opposed", "J_meV": -0.11}, {"pair": "Mn1–Mn2", "distance_Å": 5.25, "neighbours": 2, "spins": "half opposed", "J_meV": 0.45}, {"pair": "Mn1–Mn2", "distance_Å": 6.32, "neighbours": 2, "spins": "half opposed", "J_meV": 0.28}, {"pair": "Mn1–Mn3", "distance_Å": 3.44, "neighbours": 2, "spins": "half opposed", "J_meV": 3.17}, {"pair": "Mn1–Mn3", "distance_Å": 3.55, "neighbours": 2, "spins": "half opposed", "J_meV": -2.5}, {"pair": "Mn1–Mn3", "distance_Å": 5.97, "neighbours": 2, "spins": "half opposed", "J_meV": 0.63}, {"pair": "Mn1–Mn3", "distance_Å": 6.03, "neighbours": 2, "spins": "half opposed", "J_meV": 0.07}, {"pair": "Mn2–Mn3", "distance_Å": 3.44, "neighbours": 2, "spins": "opposed", "J_meV": -6.74}, {"pair": "Mn2–Mn3", "distance_Å": 3.51, "neighbours": 2, "spins": "parallel", "J_meV": 1.91}, {"pair": "Mn2–Mn3", "distance_Å": 5.44, "neighbours": 2, "spins": "parallel", "J_meV": 0.99}, {"pair": "Mn2–Mn3", "distance_Å": 5.49, "neighbours": 2, "spins": "opposed", "J_meV": 1.41}, {"pair": "Mn1–Mn1", "distance_Å": 4.42, "neighbours": 2, "spins": "opposed", "J_meV": -1.37}, {"pair": "Mn1–Mn1", "distance_Å": 4.92, "neighbours": 2, "spins": "opposed", "J_meV": 0.53}, {"pair": "Mn1–Mn1", "distance_Å": 5.42, "neighbours": 2, "spins": "opposed", "J_meV": -0.33}, {"pair": "Mn1–Mn1", "distance_Å": 6.99, "neighbours": 4, "spins": "parallel", "J_meV": 0.42}, {"pair": "Mn2–Mn2", "distance_Å": 4.42, "neighbours": 2, "spins": "opposed", "J_meV": -1.47}, {"pair": "Mn2–Mn2", "distance_Å": 4.92, "neighbours": 2, "spins": "opposed", "J_meV": 0.42}, {"pair": "Mn2–Mn2", "distance_Å": 5.42, "neighbours": 2, "spins": "opposed", "J_meV": -0.14}, {"pair": "Mn2–Mn2", "distance_Å": 6.54, "neighbours": 2, "spins": "parallel", "J_meV": -0.19}, {"pair": "Mn2–Mn2", "distance_Å": 6.99, "neighbours": 4, "spins": "parallel", "J_meV": 0.03}, {"pair": "Mn3–Mn3", "distance_Å": 4.42, "neighbours": 2, "spins": "opposed", "J_meV": -1.41}, {"pair": "Mn3–Mn3", "distance_Å": 4.92, "neighbours": 2, "spins": "opposed", "J_meV": -0.79}, {"pair": "Mn3–Mn3", "distance_Å": 5.42, "neighbours": 2, "spins": "opposed", "J_meV": 0.05}, {"pair": "Mn3–Mn3", "distance_Å": 6.54, "neighbours": 2, "spins": "parallel", "J_meV": -0.1}, {"pair": "Mn3–Mn3", "distance_Å": 6.99, "neighbours": 4, "spins": "parallel", "J_meV": 0.34}, {"pair": "Mn3–Mn3", "distance_Å": 7.32, "neighbours": 4, "spins": "parallel", "J_meV": 0.04}]}, "structure": {"cell": {"a": 4.418, "b": 5.418, "c": 4.922, "beta": 91.23}, "sites": [["Mn", "1a", 0, 0, 0], ["Mn", "1b", 0, 0.7101, 0.5], ["Mn", "1c", 0.5, 0.5132, 0], ["Sn", "1d", 0.5, 0.1996, 0.5], ["O", "2e", 0.2144, 0.9637, 0.6804], ["O", "2e", 0.2388, 0.7527, 0.1767], ["O", "2e", 0.2601, 0.2527, 0.1504], ["O", "2e", 0.2636, 0.487, 0.6776]], "relaxed_in": "r²SCAN+U (U = 1.7 eV on Mn)", "starting_structure": "a calculated one from the Alexandria database"}, "ground_state": {"method": "r²SCAN+U", "program": "dft", "energy_above_hull_meV_per_atom": 59, "magnetic_order": "antiferromagnetic"}, "notes_on_the_results": {"notes": ["They are fitted to E = −Σ J e·e over pairs of unit vectors, so a positive J favours parallel spins. There are 30 couplings, out to 7.3 Å, which take in those of longer bonds. Of the couplings, 3 are too small to tell from none, and taken as none. The fit has no separate term for 13 bonds within that reach, the shortest at 5.34 Å, so their couplings are either missing or taken in by others. The fit misses the energies by 0.03 meV per spin, where those energies span 21 meV per spin.", "All of one atom's couplings add up to: Mn1 +4.03, Mn2 +18.6, Mn3 +22.1 meV. In such a sum each counts as positive where it favours this order. In the model, parallel spins lie 6.2 meV per spin above this order, with the structure held.", "Cooled in UppASD, the model ends in a spiral or canted state, 1.0 meV per spin below this order. That gain is 12.0% of the cooled state's energy. In that state the Mn1–Mn2 pairs at 2.92 Å that are opposed in this order have a mean cosine of +0.48, and the Mn1–Mn3 pairs at 3.44 Å that are opposed in this order have a mean cosine of 0.00.", "In a classical Monte Carlo (UppASD) the cooled state orders at 29 K, against 79 K in mean field. Since that state isn't the collinear order that was calculated, neither of its temperatures is given as a value."]}, "run_times": {"this_property": ["r²SCAN+U single point, 49 runs (24 atoms, spin-polarised): from 10 s to 29 s (both of those: 48 k-points) on 16 vCPUs (AMD EPYC), summing to 12 min.", "r²SCAN+U single point, 7 runs (spin-polarised): from 20 s (12 atoms, 90 k-points) to 39 s (24 atoms, 45 k-points) on 4 vCPUs (AMD EPYC), summing to 3.1 min.", "UppASD, classical Heisenberg Monte Carlo temperature scan with the model's ground state (6 spins and 86 couplings per cell, supercells of some thousands of spins): 42 s on 16 vCPUs (Intel Xeon).", "Together these used 3.5 vCPU-hours."]}}